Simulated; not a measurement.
{"formula": "Y2W2O7", "space_group": "C2/m", "property": "band gap and magnetic moments under pressure", "method": {"name": "r²SCAN+U (U = 3 eV on W), from cells of slightly less and more volume with the shape and atoms relaxed, at 0 K", "program": "dft", "known_error": "In our tests of r²SCAN on nine mostly stiff crystals without moments, the gap's dE/d ln V was on average 1.0 eV from the measured one and its dE/dP 7 meV per GPa, though a soft crystal's error per GPa can be many times that, and those tests say nothing of a magnet's slopes."}, "notes": ["The slopes leave out spin–orbit coupling, which can change them.", "The remaining notes are on the crystal's structure and ground state.", "The gap in r²SCAN+U may be too narrow, but a U on Mo or W can also open a gap in a crystal that is really a metal.", "The magnetic orders were compared without spin–orbit coupling, which is strong on W, and can change which is lowest.", "r²SCAN+U can choose the wrong magnetic order, or give one to a crystal that really has none."], "caution": "Some of these results are doubtful; see the notes after them.", "values": {"gap_slope_with_pressure_meV_per_GPa": -4.2, "gap_slope_with_log_volume_eV": 0.81, "least_direct_gap_slope_with_log_volume_eV": 0.97, "log_moment_slope_with_log_volume": 0.25, "hydrostatic_bulk_modulus_GPa": 193}, "structure": {"cell": {"a": 12.416, "b": 7.274, "c": 7.307, "beta": 123.97}, "sites": [["Y", "2a", 0, 0, 0], ["Y", "2c", 0, 0, 0.5], ["Y", "4e", 0.25, 0.25, 0], ["W", "2b", 0, 0.5, 0], ["W", "2d", 0, 0.5, 0.5], ["W", "4f", 0.25, 0.25, 0.5], ["O", "4i", 0.1243, 0, 0.8749], ["O", "4i", 0.1628, 0, 0.3929], ["O", "4i", 0.4094, 0, 0.1522], ["O", "8j", 0.1199, 0.2929, 0.1621], ["O", "8j", 0.1309, 0.2753, 0.6039]], "relaxed_in": "r²SCAN+U (U = 3 eV on W)", "starting_structure": "a calculated one from the Alexandria database"}, "ground_state": {"method": "r²SCAN+U", "program": "dft", "energy_above_hull_meV_per_atom": 52, "band_gap_eV": 1.42, "band_gap_with_spin_orbit_eV": 1.31, "magnetic_order": "antiferromagnetic", "kind_of_order_is_decided_in_this_method": false}, "notes_on_the_results": {"notes": ["With 2% less and more volume (steps of 0.02 in ln V), and the shape and atoms relaxed, in the same magnetic order, the pressure changes by +4.02 and −3.71 GPa, which is a bulk modulus of 193 GPa. Each 1% of volume changes a by 0.41%, b by 0.31% and c by 0.34%, and the angles too.", "The r²SCAN+U gap changes by −15 meV when squeezed and by +17 meV when stretched, so dE/d ln V is 0.81 eV and dE/dP is −4.2 meV per GPa.", "The least direct gap changes by −19 meV when squeezed and by +20 meV when stretched, so its dE/d ln V is 0.97 eV and its dE/dP is −5.0 meV per GPa.", "The integral of the spin density's size, which is 0.36 μB per atom, changes by −0.52% when squeezed and by +0.47% when stretched, so d ln m/d ln V is 0.25.", "A slope of under 1 eV in the volume is within the method's error, so even its sign is unsure.", "The remaining notes are on the crystal's structure and ground state.", "Another structure of this formula, one from the Materials Project in space group I4_1/a, lies 5 meV per atom below the crystal.", "The lowest calculated mixture of competing phases rests on the fitted energy of W, with which that metal's compounds are usually off by 0.1 eV for each of its atoms, and seldom by over 0.3. Alloys and other metal-rich compounds of W are left out in r²SCAN+U, and one of them might lower the mixture.", "The magnetic order is undecided, since the lowest states are too close to rank with confidence.", "In its magnetic order, a distortion shifts atoms by up to 0.05 Å, which is averaged out in the structure that is given.", "The ground state's band edges weren't searched for again with spin–orbit coupling, so its gap with that may be too wide."]}, "run_times": {"this_property": ["r²SCAN+U relaxation in a fixed cell, 7 runs (44 atoms, 72 k-points, spin-polarised): from 1.8 min (1 step) to 8.0 min (8 steps) on 16 vCPUs (AMD EPYC), summing to 40 min.", "r²SCAN+U single point with band energies, 3 runs (44 atoms, 72 k-points, bands at 14 k-points, spin-polarised): 60 to 93 s each on 16 vCPUs (AMD EPYC), summing to 4.1 min.", "Together these used 12 vCPU-hours."]}}